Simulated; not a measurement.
{"material": "amorphous Al₀.₈B₀.₂O₁.₅ on GaN", "family": "amorphous insulators on GaN and silicon carbide", "design": {"channel": "GaN", "host": "Al", "guest": "B", "share": 0.2, "nitrogen": 0}, "what": "one cell of amorphous Al₀.₈B₀.₂O₁.₅", "formula": "Al40B10O75", "method": "Quenched from the melt with the learned potential PET-MAD, which also gave the vibrations, and relaxed with its cell in r²SCAN (our DFT code). The gap with vibrations is from one snapshot, so its difference from the gap at rest is noisy. A gap is at Γ. It passes over one filled level for every 20 anions, and up to as many empty ones that are spread over fewer than ten atoms. Our DFT code is version 0.2.0, and VASP is version 6.6.1, in our patched build r10. PET-MAD gives forces in two ways, as the gradient of its energy and by a quicker direct prediction, which needn't agree with it. This cell was quenched with the gradient, and the glasses in the method's own check against measurements with the direct forces. The optical permittivity is from r²SCAN in VASP.", "check_against_measurements": {"summary": "Barriers for holes were compared with 18 photoemission values from three groups, mostly of simple oxides on GaN. A change of insulator within one group's values was 0.63 eV off, against 1.03 eV for predicting no change, but among the metal oxides alone it was hardly better than predicting no change. Barriers for electrons failed the same check (1.6 eV off, no better than no change), and oxynitrides, the interface's own dipole and the other properties are unchecked.", "properties": {"barrier for holes": {"bar": "missed, with an error in a change of 0.63 eV, where 0.5 was allowed and predicting no change gives 1.03", "least_change_taken_as_resolved": "0.65 eV"}}, "failed": {"barrier for electrons": "an error in a change of 1.63 eV, against a bar of 0.50 and 1.60 for predicting no change"}}, "known_limit": "Against 12 measured cases on GaN and SiC, ten of this method's conduction edges were within about 0.8 eV, as often high as low. MgO's was about 3 eV too low, and that of an oxide of Al and Ti 1.5 eV too high. So a change in the barrier for electrons between insulators was no better than predicting none.", "caveats": ["By our own rule, a cell is partly crystallised if its cations' strongest Bragg peak is over half a perfect crystal's. Glassy ones have 0.15 to 0.4 of it, and some lie between.", "The hybrid's gaps of these glasses can miss those of real films by about 2 eV either way. Silica's is 9.9 eV against a measured 8.9 (Afanas'ev and Stesmans, 2000), and MgO's barriers on GaN are 2.3 eV for holes and 0.1 for electrons, against a measured 1.2 and 2.8 (Supardan and colleagues, 2019)."], "quench_ps": 13.8, "partly_crystallised": false, "density_g_cm3": 2.626, "optical_permittivity_zz": 2.514, "gap_ev": {"r2scan": 4.613, "hse06": 5.695, "dielectric_dependent_pbe0": 7.926, "dielectric_dependent_pbe0_with_vibrations": 7.482}, "cations": {"Al": {"anions_around": 4.3, "median_bond_angstrom": 1.798}, "B": {"anions_around": 3.0, "median_bond_angstrom": 1.374}}, "largest_force_left_ev_angstrom": 0.062, "structure_from_learned_potential": {"lattice_angstrom": [[11.419, 0.0, 0.0], [0.0, 11.419, 0.0], [0.0, 0.0, 11.419]], "sites_fractional": [["Al", 0.6777, 0.1288, 0.9297], ["O", 0.3295, 0.4082, 0.5364], ["O", 0.881, 0.8487, 0.2984], ["O", 0.9643, 0.7567, 0.4909], ["Al", 0.6424, 0.2691, 0.1502], ["Al", 0.8921, 0.7086, 0.6239], ["O", 0.0795, 0.841, 0.913], ["B", 0.5805, 0.9389, 0.7783], ["Al", 0.6517, 0.566, 0.2698], ["Al", 0.327, 0.8175, 0.4914], ["Al", 0.4312, 0.3021, 0.5246], ["O", 0.8852, 0.3867, 0.5182], ["O", 0.2106, 0.073, 0.6441], ["O", 0.1169, 0.7883, 0.1442], ["O", 0.4194, 0.0738, 0.7726], ["Al", 0.7476, 0.821, 0.2246], ["Al", 0.2746, 0.5936, 0.9559], ["O", 0.8294, 0.6345, 0.8735], ["Al", 0.8396, 0.4812, 0.8434], ["Al", 0.7277, 0.8934, 0.976], ["O", 0.5756, 0.2084, 0.8277], ["Al", 0.1124, 0.1803, 0.7025], ["O", 0.6791, 0.4199, 0.3085], ["O", 0.7961, 0.816, 0.6638], ["O", 0.1426, 0.0483, 0.0734], ["O", 0.5679, 0.3419, 0.4716], ["O", 0.6901, 0.5601, 0.1164], ["B", 0.0611, 0.8347, 0.482], ["O", 0.9831, 0.6552, 0.2302], ["O", 0.7589, 0.7748, 0.073], ["B", 0.613, 0.341, 0.3646], ["O", 0.454, 0.0308, 0.2463], ["O", 0.3555, 0.4646, 0.8936], ["Al", 0.8962, 0.7004, 0.3523], ["O", 0.4738, 0.6204, 0.7277], ["O", 0.5979, 0.967, 0.6629], ["O", 0.3161, 0.8823, 0.0991], ["O", 0.9603, 0.4427, 0.7532], ["O", 0.4978, 0.8058, 0.4852], ["Al", 0.2966, 0.9831, 0.743], ["Al", 0.405, 0.7528, 0.7597], ["O", 0.833, 0.5789, 0.5799], ["O", 0.5971, 0.1422, 0.0687], ["B", 0.4844, 0.1675, 0.7548], ["Al", 0.9118, 0.3506, 0.0946], ["Al", 0.8137, 0.622, 0.03], ["B", 0.8222, 0.8982, 0.7428], ["Al", 0.4101, 0.8644, 0.9692], ["Al", 0.1978, 0.6256, 0.4853], ["Al", 0.2345, 0.6993, 0.2225], ["O", 0.5423, 0.44, 0.7087], ["O", 0.3603, 0.9735, 0.4903], ["O", 0.3098, 0.8023, 0.3192], ["O", 0.1607, 0.5348, 0.8557], ["O", 0.5483, 0.8982, 0.0359], ["O", 0.9627, 0.2114, 0.6734], ["Al", 0.5038, 0.1242, 0.3618], ["O", 0.9587, 0.0623, 0.238], ["O", 0.0009, 0.6926, 0.7353], ["Al", 0.5125, 0.9471, 0.5328], ["Al", 0.3276, 0.9373, 0.2462], ["O", 0.5144, 0.6117, 0.306], ["O", 0.7519, 0.3919, 0.7546], ["O", 0.9808, 0.2129, 0.0508], ["O", 0.0562, 0.1085, 0.8361], ["Al", 0.7284, 0.0758, 0.5691], ["Al", 0.0447, 0.506, 0.301], ["O", 0.8068, 0.191, 0.8806], ["Al", 0.2243, 0.386, 0.8463], ["Al", 0.96, 0.7524, 0.8822], ["O", 0.8251, 0.0464, 0.4619], ["O", 0.1115, 0.3968, 0.4056], ["O", 0.5822, 0.3845, 0.0746], ["O", 0.5834, 0.2402, 0.2923], ["B", 0.5331, 0.5457, 0.6469], ["O", 0.5714, 0.5731, 0.5441], ["B", 0.8789, 0.5017, 0.501], ["O", 0.653, 0.9863, 0.8622], ["Al", 0.571, 0.0044, 0.144], ["Al", 0.1831, 0.383, 0.5538], ["O", 0.3282, 0.8458, 0.6677], ["B", 0.1274, 0.2807, 0.3773], ["B", 0.0223, 0.7146, 0.1338], ["O", 0.5968, 0.539, 0.937], ["O", 0.1694, 0.6045, 0.3348], ["Al", 0.2561, 0.0915, 0.4696], ["O", 0.133, 0.5338, 0.5927], ["Al", 0.0657, 0.5515, 0.733], ["Al", 0.1121, 0.0935, 0.2221], ["O", 0.9637, 0.6862, 0.0327], ["Al", 0.4894, 0.5063, 0.8403], ["O", 0.1242, 0.2361, 0.2711], ["Al", 0.1045, 0.1648, 0.9735], ["O", 0.7855, 0.0238, 0.0369], ["O", 0.7325, 0.2191, 0.6275], ["O", 0.049, 0.944, 0.4454], ["O", 0.2224, 0.0323, 0.3132], ["Al", 0.9167, 0.9816, 0.368], ["O", 0.3438, 0.6582, 0.5046], ["O", 0.591, 0.0629, 0.472], ["Al", 0.8725, 0.1196, 0.119], ["O", 0.3817, 0.1867, 0.4336], ["O", 0.8507, 0.4547, 0.9963], ["O", 0.166, 0.782, 0.5087], ["O", 0.6717, 0.9479, 0.2389], ["Al", 0.4883, 0.6558, 0.4457], ["O", 0.1575, 0.22, 0.4819], ["O", 0.4843, 0.2355, 0.6556], ["O", 0.1994, 0.2738, 0.939], ["Al", 0.6316, 0.3053, 0.7071], ["O", 0.7455, 0.6839, 0.3066], ["O", 0.2643, 0.6108, 0.1029], ["Al", 0.9042, 0.1235, 0.7896], ["O", 0.8305, 0.0129, 0.7079], ["O", 0.8436, 0.8661, 0.8606], ["O", 0.9265, 0.5501, 0.3995], ["O", 0.2888, 0.9405, 0.8935], ["Al", 0.1767, 0.9017, 0.011], ["O", 0.5074, 0.8525, 0.8177], ["B", 0.6203, 0.4902, 0.0426], ["Al", 0.8626, 0.3293, 0.6561], ["O", 0.3578, 0.7168, 0.9041], ["O", 0.1803, 0.3235, 0.7053], ["O", 0.998, 0.4255, 0.1867], ["O", 0.7949, 0.2532, 0.1494]]}, "structure_after_r2scan": {"lattice_angstrom": [[11.835, -0.158, -0.218], [-0.158, 11.544, -0.146], [-0.218, -0.146, 11.055]], "sites_fractional": [["Al", 0.6906, 0.116, 0.9277], ["O", 0.3334, 0.4073, 0.55], ["O", 0.8762, 0.8462, 0.2971], ["O", 0.9709, 0.7476, 0.492], ["Al", 0.6504, 0.2617, 0.1489], ["Al", 0.8943, 0.7007, 0.623], ["O", 0.0802, 0.839, 0.9173], ["B", 0.6081, 0.9207, 0.7641], ["Al", 0.6479, 0.5693, 0.2747], ["Al", 0.3277, 0.8218, 0.4951], ["Al", 0.4311, 0.3057, 0.5308], ["O", 0.8694, 0.3817, 0.5093], ["O", 0.2151, 0.078, 0.6442], ["O", 0.1023, 0.7793, 0.1688], ["O", 0.4331, 0.0607, 0.7634], ["Al", 0.7415, 0.8178, 0.225], ["Al", 0.2796, 0.605, 0.9554], ["O", 0.8268, 0.6329, 0.8651], ["Al", 0.8417, 0.4828, 0.835], ["Al", 0.7661, 0.8925, 0.97], ["O", 0.591, 0.1934, 0.8242], ["Al", 0.1118, 0.1837, 0.6924], ["O", 0.6722, 0.4277, 0.3197], ["O", 0.8108, 0.8155, 0.6518], ["O", 0.1335, 0.0628, 0.0737], ["O", 0.5628, 0.3425, 0.4769], ["O", 0.697, 0.5567, 0.12], ["B", 0.0616, 0.8313, 0.4867], ["O", 0.9629, 0.6444, 0.228], ["O", 0.7601, 0.7739, 0.0669], ["B", 0.6082, 0.3457, 0.3683], ["O", 0.4469, 0.0328, 0.2422], ["O", 0.3531, 0.4718, 0.9007], ["Al", 0.89, 0.6971, 0.3528], ["O", 0.4584, 0.6058, 0.7281], ["O", 0.6194, 0.9744, 0.6529], ["O", 0.2834, 0.893, 0.1012], ["O", 0.9603, 0.4436, 0.7511], ["O", 0.4911, 0.8103, 0.4869], ["Al", 0.3034, 0.9851, 0.735], ["Al", 0.4197, 0.7504, 0.7537], ["O", 0.8264, 0.5741, 0.5778], ["O", 0.6109, 0.1302, 0.0677], ["B", 0.4966, 0.1555, 0.7522], ["Al", 0.9076, 0.3542, 0.0923], ["Al", 0.8122, 0.6216, 0.0271], ["B", 0.8401, 0.8981, 0.7341], ["Al", 0.3735, 0.8678, 0.9789], ["Al", 0.1963, 0.6321, 0.4914], ["Al", 0.2217, 0.7042, 0.228], ["O", 0.5443, 0.4358, 0.7094], ["O", 0.363, 0.9792, 0.4974], ["O", 0.3048, 0.8092, 0.3223], ["O", 0.1623, 0.5381, 0.8631], ["O", 0.5056, 0.9078, 0.0232], ["O", 0.9633, 0.2134, 0.6663], ["Al", 0.4975, 0.1333, 0.3575], ["O", 0.9636, 0.0644, 0.2474], ["O", 0.0028, 0.6855, 0.7366], ["Al", 0.5134, 0.9528, 0.5302], ["Al", 0.3198, 0.9434, 0.2509], ["O", 0.5155, 0.6156, 0.3025], ["O", 0.7548, 0.3874, 0.7476], ["O", 0.9764, 0.22, 0.0515], ["O", 0.0605, 0.1204, 0.8347], ["Al", 0.7225, 0.0714, 0.559], ["Al", 0.0373, 0.5051, 0.3081], ["O", 0.8116, 0.1849, 0.877], ["Al", 0.222, 0.3927, 0.8597], ["Al", 0.9653, 0.7481, 0.8821], ["O", 0.8173, 0.039, 0.4542], ["O", 0.1087, 0.3965, 0.4166], ["O", 0.5983, 0.3751, 0.0682], ["O", 0.582, 0.2446, 0.2899], ["B", 0.5252, 0.5404, 0.648], ["O", 0.5602, 0.5765, 0.5455], ["B", 0.8688, 0.496, 0.4974], ["O", 0.6696, 0.9667, 0.8655], ["Al", 0.5584, 0.9973, 0.1369], ["Al", 0.191, 0.3899, 0.564], ["O", 0.3334, 0.8439, 0.6707], ["B", 0.1282, 0.2828, 0.3841], ["B", 0.0122, 0.7097, 0.1419], ["O", 0.5925, 0.5359, 0.9397], ["O", 0.1586, 0.6051, 0.3377], ["Al", 0.2618, 0.0965, 0.4763], ["O", 0.1434, 0.5382, 0.6015], ["Al", 0.0668, 0.5489, 0.7371], ["Al", 0.111, 0.0943, 0.2304], ["O", 0.9585, 0.6874, 0.0306], ["Al", 0.4836, 0.4988, 0.842], ["O", 0.127, 0.2378, 0.2737], ["Al", 0.0999, 0.183, 0.9802], ["O", 0.8027, 0.024, 0.0414], ["O", 0.7313, 0.2134, 0.6204], ["O", 0.0426, 0.9398, 0.456], ["O", 0.2194, 0.0342, 0.3211], ["Al", 0.9169, 0.9775, 0.3722], ["O", 0.34, 0.662, 0.5], ["O", 0.5858, 0.0658, 0.4619], ["Al", 0.8801, 0.1272, 0.1279], ["O", 0.3806, 0.1911, 0.4319], ["O", 0.8487, 0.4572, 0.9934], ["O", 0.1666, 0.7861, 0.5117], ["O", 0.6556, 0.9316, 0.2276], ["Al", 0.4816, 0.6605, 0.4443], ["O", 0.1627, 0.2226, 0.4901], ["O", 0.4879, 0.2307, 0.6573], ["O", 0.1969, 0.2897, 0.9601], ["Al", 0.6347, 0.3006, 0.7026], ["O", 0.7411, 0.687, 0.3146], ["O", 0.2689, 0.6286, 0.1051], ["Al", 0.9117, 0.1278, 0.7877], ["O", 0.8456, 0.011, 0.7055], ["O", 0.8647, 0.8643, 0.8552], ["O", 0.9204, 0.5452, 0.3999], ["O", 0.2784, 0.9551, 0.8878], ["Al", 0.1681, 0.9305, 0.9966], ["O", 0.5465, 0.8244, 0.7744], ["B", 0.6276, 0.4841, 0.042], ["Al", 0.8572, 0.3201, 0.6478], ["O", 0.3557, 0.7287, 0.8972], ["O", 0.1782, 0.3274, 0.7136], ["O", 0.0033, 0.4218, 0.1858], ["O", 0.7993, 0.2553, 0.1547]]}, "run_times": ["r²SCAN and HSE06 on the channel's crystal in our DFT code (4 atoms): 11 s on 16 vCPUs (Intel Xeon).", "melt and quench of the insulator on the channel with PET-MAD, 10 runs (302 atoms): 842 to 2,410 s each on 16 vCPUs (AMD EPYC, Intel Xeon).", "r²SCAN relaxation of the stack in our DFT code, 10 runs (392 atoms): 344 to 1,268 s each on 16 vCPUs (AMD EPYC, Intel Xeon).", "melt, quench and vibrations of the glass with PET-MAD, on its energy's gradient, 6 runs (125 atoms): 3,114 to 3,451 s each on 4 vCPUs (Intel Xeon).", "r²SCAN relaxation of the glass in our DFT code, 6 runs (125 atoms): 137 to 640 s each on 16 vCPUs (AMD EPYC, Intel Xeon).", "levels of the glass in our DFT code, once with HSE06 and twice with dielectric-dependent PBE0, 6 runs (125 atoms): 153 to 411 s each on 16 vCPUs (AMD EPYC, Intel Xeon)."]}